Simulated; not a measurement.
{"formula": "AgSn2SbTe4", "space_group": "P2/m", "property": "band gap", "method": {"name": "HSE06, without phonons or spin–orbit coupling, but for the values that name the coupling", "program": "dft", "known_error": "In our tests HSE06 closed several narrow gaps, of up to 0.3 eV, and an optical one of 0.75 eV. A zero can also be false where the real crystal has a lower symmetry."}, "notes": ["The calculation keeps the crystal's symmetry, so it could miss a gap that needs orbitals or charges to order, or atoms to pair.", "The remaining notes are on the crystal's structure and ground state.", "r²SCAN+rVV10 puts Cu's and Ag's filled d levels too high, so such a compound's gap is typically 0.6 to 1.1 eV too narrow, and can close."], "values": {"band_gap_eV": 0.0, "band_gap_with_spin_orbit_eV": 0.0}, "structure": {"cell": {"a": 7.521, "b": 4.426, "c": 7.526, "beta": 109.57}, "sites": [["Ag", "1a", 0, 0, 0], ["Sn", "1e", 0.5, 0.5, 0], ["Sn", "1g", 0.5, 0, 0.5], ["Sb", "1f", 0, 0.5, 0.5], ["Te", "2m", 0.2415, 0, 0.7556], ["Te", "2n", 0.2386, 0.5, 0.2412]], "relaxed_in": "r²SCAN+rVV10", "starting_structure": "a calculated one from the Alexandria database"}, "ground_state": {"method": "r²SCAN+rVV10", "program": "dft", "energy_above_hull_meV_per_atom": 31, "band_gap_eV": 0.0, "band_gap_with_spin_orbit_eV": 0.0, "magnetic_order": "none"}, "notes_on_the_results": {"notes": ["The valence and conduction bands overlap, by at least 0.52 eV.", "When HSE06 is made self-consistent with spin–orbit coupling, any gap is still under 0.05 eV."]}, "run_times": {"this_property": ["HSE06 single point with band energies (8 atoms, 54 k-points, bands at 7 k-points): 31 s on 16 vCPUs (AMD EPYC).", "HSE06 single point (8 atoms, 54 k-points): 16 s on 16 vCPUs (AMD EPYC).", "HSE06+SOC single point with band energies (8 atoms, 54 k-points, bands at 2 k-points): 2.0 min on 32 vCPUs (AMD EPYC).", "Together these used 78 vCPU-minutes."]}}